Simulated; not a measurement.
{"formula": "Au2O3", "space_group": "Fdd2", "property": "lattice thermal conductivity", "of": {"temperature_K": 600}, "method": {"name": "the phonons' Boltzmann equation with three-phonon, four-phonon and isotope scattering, and wave-like tunnelling between branches, on forces from r²SCAN", "program": "The DFT code, phono3py 4.13 and FourPhonon 1.3, with our own scripts for the force constants", "known_error": "In our test of r²SCAN near 300 K on 44 crystals that are bonded in three dimensions, it lay typically 13% above single crystals' measured values and 50% above polycrystals', and one in ten was off by a factor of 2."}, "notes": ["The conductivity is a mean over directions, for the perfect lattice as it is at 0 K, whether or not that survives to this temperature.", "The force constants were fitted to the forces in 142 randomly displaced supercells, with Born charges found by perturbation theory with r²SCAN.", "The strongest bonds set the cubic forces' share, which says little of a loosely held atom.", "The carriers' medians are weighted by the heat that each mode carries, and that of the free path needn't be the product of the other two. These medians follow whichever modes still carry the heat, so more scattering can raise them.", "The carriers' speed along a direction is only its part that way, and the figures that name no direction are of the mean.", "Branches are counted from the lowest at each wavevector.", "The phonons' mesh has 780 wavevectors, and a listed mode's share of the heat is that of all its equivalent wavevectors together. The modes nearest Γ also stand for the longer waves that the mesh misses, so their shares, and those of the lowest frequencies, depend on the mesh.", "Tunnelling between branches is in the conductivity, and is left out of the shares of the heat and of the medians.", "The grains' walls are taken to scatter every phonon. The values by axis within one grain have the bulk crystal's tunnelling.", "Wavevectors q are in the reciprocal axes of the conventional cell.", "The values leave out spin–orbit coupling.", "The remaining notes are on the crystal's structure and ground state.", "In our tests on compounds of Rh, Ir, Pd, Pt or Au with oxygen or a halogen, the gap in r²SCAN was typically 30 to 50% narrower than HSE06's, which may itself be too wide."], "structure": {"cell": {"a": 10.539, "b": 12.871, "c": 3.907}, "sites": [["Au", "16b", 0.1168, 0.2045, 0], ["O", "8a", 0, 0, 0.0648], ["O", "16b", 0.0188, 0.3321, 0.1348]], "relaxed_in": "r²SCAN", "starting_structure": "a measured one from the Crystallography Open Database"}, "values": {"conductivity_W_per_m_K": 15, "conductivity_by_axis_W_per_m_K": {"a": 22, "b": 17, "c": 8.2}, "isotopically_pure_conductivity_W_per_m_K": 16, "conductivity_in_100_nm_grains_W_per_m_K": 8.7, "conductivity_by_axis_within_one_100_nm_grain_W_per_m_K": {"a": 13, "b": 8.6, "c": 4.6}, "frequency_below_which_heat_is_carried_in_100_nm_grains_cm-1": {"50%": 77, "90%": 147}, "percent_of_heat_by_the_lowest_three_branches_in_100_nm_grains": 60, "lattice_thermal_diffusivity_mm2_per_s": 5.3, "isochoric_heat_capacity_MJ_per_m3_K": 2.9, "heat_carriers": {"median_free_path_nm": 57, "median_speed_km_per_s": 2.1, "median_lifetime_ps": 25, "percent_of_heat_capacity_that_carries_half_the_heat": 2.1}, "heat_carriers_along_the_best_direction": {"median_speed_km_per_s": 1.8, "median_lifetime_ps": 22, "percent_of_heat_capacity_that_carries_half_the_heat": 1.9}, "heat_carriers_along_the_worst_direction": {"median_speed_km_per_s": 1.3, "median_lifetime_ps": 29, "percent_of_heat_capacity_that_carries_half_the_heat": 0.92}, "frequency_below_which_heat_is_carried_cm-1": {"50%": 60, "90%": 131}, "percent_of_heat_by_frequency_cm-1": {"0 to 20": 6, "20 to 40": 19, "40 to 60": 25, "60 to 80": 16, "80 to 100": 13, "100 to 120": 8, "120 to 140": 5, "140 to 160": 3, "over 160": 4}, "percent_of_heat_by_branch": {"1": 21, "2": 23, "3": 28, "4": 8, "5": 4, "6": 2, "7 to 30": 13}, "modes_that_carry_the_most_heat": [{"branch": 3, "at": "q = (1/5, 1/3, 1/13)", "equivalent_wavevectors": 8, "frequency_cm-1": 52, "speed_km_per_s": 4.1, "lifetime_ps": 44, "percent_of_heat": 2.2}, {"branch": 3, "at": "q = (0, 1/3, 1/13)", "equivalent_wavevectors": 4, "frequency_cm-1": 45, "speed_km_per_s": 4.2, "lifetime_ps": 66, "percent_of_heat": 2.0}, {"branch": 3, "at": "q = (0, 1/3, 0)", "equivalent_wavevectors": 2, "frequency_cm-1": 40, "speed_km_per_s": 4.6, "lifetime_ps": 81, "percent_of_heat": 2.0}, {"branch": 3, "at": "q = (1/5, 1/3, 0)", "equivalent_wavevectors": 4, "frequency_cm-1": 48, "speed_km_per_s": 4.4, "lifetime_ps": 54, "percent_of_heat": 1.8}, {"branch": 3, "at": "q = (1/5, 0, 0)", "equivalent_wavevectors": 2, "frequency_cm-1": 27, "speed_km_per_s": 4.3, "lifetime_ps": 110, "percent_of_heat": 1.6}, {"branch": 3, "at": "q = (0, 0, 1/13)", "equivalent_wavevectors": 2, "frequency_cm-1": 19, "speed_km_per_s": 2.9, "lifetime_ps": 210, "percent_of_heat": 1.4}, {"branch": 2, "at": "q = (1/5, 1/3, 1/13)", "equivalent_wavevectors": 8, "frequency_cm-1": 31, "speed_km_per_s": 2.5, "lifetime_ps": 76, "percent_of_heat": 1.4}, {"branch": 2, "at": "q = (1/5, 1/3, 0)", "equivalent_wavevectors": 4, "frequency_cm-1": 28, "speed_km_per_s": 2.6, "lifetime_ps": 110, "percent_of_heat": 1.4}], "heat_capacity_weighted_anharmonic_linewidth_percent_of_frequency": 1.6, "cubic_forces_at_classical_thermal_displacements_percent_of_harmonic": 19, "four_phonon_percent_of_heat_carrying_phonons_scattering": 10, "tunnelling_percent_of_conductivity": 2}, "ground_state": {"method": "r²SCAN", "program": "dft", "energy_above_hull_meV_per_atom": 0, "magnetic_order": "none"}, "notes_on_the_results": {"notes": ["The conductivity would be 11% higher without four-phonon scattering, and 5% higher in the relaxation-time approximation.", "Our own correction for the longest sound waves, which phono3py's mesh samples poorly, gives 10% of the conductivity.", "Tunnelling isn't calculated again for the mean values without four-phonon scattering, with one isotope of each element and in grains, but is held at 0.35 W/(m K).", "By the fitted force constants, the lowest optical mode at Γ is 91 cm⁻¹, moving the atoms mostly along c, with 95% of its kinetic energy on Au; and the lowest mode of the waves that double the cell, at the zone-boundary point q = (0, 1, 0), is 53 cm⁻¹, moving the atoms mostly along c, with 90% of its kinetic energy on Au and 10% on O.", "A separate calculation of its harmonic spectrum, by frozen waves, found no imaginary mode at its own wavevectors."]}, "run_times": {"this_property": ["Drawing of randomly displaced supercells: 1 s on 4 vCPUs (Intel Xeon).", "r²SCAN single point, 88 runs: from 10 s (50 atoms, 9 k-points) to 34 s (50 atoms, 32 k-points) on 16 vCPUs (AMD EPYC), summing to 23 min.", "r²SCAN single point, 58 runs: from 15 s (30 atoms, 12 k-points) to 31 s (40 atoms, 12 k-points) on 4 vCPUs (AMD EPYC), summing to 23 min.", "r²SCAN DFPT permittivity and Born charges with their ground state (10 atoms, 160 k-points, further k-points of its own for the field's response): 16 s on 16 vCPUs (AMD EPYC).", "phono3py and FourPhonon, phonon Boltzmann transport with three-phonon scattering and randomly sampled four-phonon processes, after a fit of force constants to given forces (10 atoms, 780 three-phonon q-points): 2.9 min on 16 vCPUs (Intel Xeon).", "Together these used 8.6 vCPU-hours."]}}